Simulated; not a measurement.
{"formula": "CaPt4Au8", "space_group": "I4/mmm", "property": "electric field gradients and quadrupole couplings", "method": {"name": "r²SCAN", "program": "dft", "known_error": "These runs use's own PAW data, which differ from the ground state's."}, "notes": ["The gradients are for atoms at rest. Vzz is the tensor's principal value of largest size. A coupling is the size of eQVzz/h, for the isotope's tabulated quadrupole moment Q (Stone, IAEA, INDC(NDS)-0833, 2021). A site's number counts its element's sites in the structure's order.", "Spin–orbit coupling is left out, which can move the gradients at and beside Pt and Au. In our tests it moved some heavy elements' by next to nothing, and Bi's in Bi₂Se₃ by over half.", "We haven't compared a gradient at Pt with measurement, so the known error doesn't cover it."], "caution": "Some of these results are doubtful; see the notes after them.", "structure": {"cell": {"a": 9.274, "c": 5.563}, "sites": [["Ca", "2a", 0, 0, 0], ["Pt", "8f", 0.25, 0.25, 0.25], ["Au", "8i", 0.3303, 0, 0], ["Au", "8j", 0.2786, 0.5, 0]], "relaxed_in": "r²SCAN", "starting_structure": "a calculated one from the Alexandria database"}, "values": {"sites": {"Ca": {"Vzz_1e21_V_per_m2": 1.54, "asymmetry": 0.0, "isotope": "43Ca", "quadrupole_coupling_size_MHz": 1.52, "highest_NQR_line_MHz": 0.326}, "Pt": {"Vzz_1e21_V_per_m2": -13.2, "asymmetry": 0.57}, "Au1": {"Vzz_1e21_V_per_m2": 19.6, "asymmetry": 0.8, "Vzz_axis": "at right angles to c (towards a neighbouring Ca)", "isotope": "197Au", "quadrupole_coupling_size_MHz": 260, "highest_NQR_line_MHz": 143}, "Au2": {"Vzz_1e21_V_per_m2": -23.1, "asymmetry": 0.38, "Vzz_axis": "at right angles to c", "isotope": "197Au", "quadrupole_coupling_size_MHz": 306, "highest_NQR_line_MHz": 156}}}, "ground_state": {"method": "r²SCAN", "program": "dft", "energy_above_hull_meV_per_atom": 45, "magnetic_order": "none"}, "notes_on_the_results": {"notes": ["By Löwdin's projections in the DFT code, Au1's d orbitals hold 9.75 electrons, and dxy + dx²−y² − (dxz + dyz)/2 − dz² is −0.04, with z along the axis of Vzz; Au2's d orbitals hold 9.71 electrons, and dxy + dx²−y² − (dxz + dyz)/2 − dz² is +0.07, with z along the axis of Vzz. These counts move charge from anions to cations, so they compare only between sites with like neighbours, and to about 0.03 electron. A positive imbalance makes Vzz more positive, but uneven p orbitals, which aren't counted, often outweigh it.", "The gradient at Pt is what is left of large parts that cancel.", "The gradient at Au1 and Au2 is less sure than the known error says. Those of linear gold(I) were 11 to 38% too small, and those of square-planar gold(III) up to 1.9 mm/s off, most of all where the measured one is near zero.", "At Ca and Pt, a coarser mesh of k-points may change the gradient by up to a quarter, or by 0.04 × 10²¹ V/m² where it is small."]}, "run_times": {"this_property": ["r²SCAN single point with electric field gradients (13 atoms, 768 k-points): 45 s on 4 vCPUs (Intel Xeon).", "r²SCAN single point with electric field gradients on a coarser k-mesh as a check (13 atoms, 360 k-points): 37 s on 4 vCPUs (Intel Xeon).", "r²SCAN single point (13 atoms, 360 k-points): 60 s on 4 vCPUs (Intel Xeon).", "Together these used 9.5 vCPU-minutes."]}}